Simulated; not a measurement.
{"formula": "Sc5Ni", "space_group": "C2/m", "property": "magnetic ground state among collinear orders", "method": {"name": "r²SCAN", "program": "dft", "known_error": "On metals with no moment on V to Ni or in an f shell in our tests, it told rightly whether a magnet has a net moment or is an antiferromagnet in 4 of 7, gave moments to 7 of 18 that have no magnetic order, and made weak magnets' moments several times too large. Its competing phases and elements may have used any of our builds. Put on one zero, their energies agreed within 0.13 meV per atom in nine of ten, but about one magnetic run in fifty ended in another state."}, "notes": ["The moments are spins alone, and a site's is that within a sphere whose radius is about 0.4 of its atom's shortest bond.", "A label such as Sc1 counts that element's sites, in the structure's order.", "The polarisation is averaged over about 0.1 eV.", "r²SCAN can give a metal moments that are too large, or that the real one lacks, and can choose the wrong order."], "caution": "Some of these results are doubtful; see the notes after them.", "structure": {"cell": {"a": 11.075, "b": 3.31, "c": 7.71, "beta": 112.11}, "sites": [["Sc", "2a", 0, 0, 0], ["Sc", "4i", 0.3305, 0, 0.2089], ["Sc", "4i", 0.3668, 0, 0.6269], ["Ni", "2c", 0, 0, 0.5]], "relaxed_in": "r²SCAN", "starting_structure": "a calculated one from the Alexandria database"}, "values": {"magnetic_order": "ferromagnetic", "kind_of_order_is_decided_in_this_method": true, "net_moment_μB_per_formula_unit": 0.99, "magnetisation_T": 0.088, "site_moments_μB": {"Sc1": 0.55, "Sc2": 0.12, "Sc3": -0.09, "Ni": 0.07}, "spin_polarisation_at_fermi_level_percent": 30, "list_of_orders": [{"order": "parallel spins", "energy_meV_per_magnetic_atom": 0}, {"order": "spins opposed in none of the Sc1–Sc1 pairs at 3.31 Å and half at 5.78 Å", "energy_meV_per_magnetic_atom": 5.9}, {"order": "spins opposed in none of the Sc1–Sc1 pairs at 3.31 Å and all at 5.78 Å", "energy_meV_per_magnetic_atom": 7.7}]}, "ground_state": {"method": "r²SCAN", "program": "dft", "energy_above_hull_meV_per_atom": 65}, "notes_on_the_results": {"notes": ["By their coarse meshes of k-points, the list's energies can be several meV off.", "This is the lowest state found from ten collinear starts. The list's distances and energies, per magnetic atom, are from rougher runs with fewer k-points, on the structure relaxed from parallel spins. With the two compared states relaxed and with the full k-points, the best other state of short period (spins opposed in none of the Sc1–Sc1 pairs at 3.31 Å and all at 5.78 Å) lies 6.4 meV per magnetic atom higher. An order that turns over less often, as with two layers up and two down, or unevenly, as with one spin in four, lies closer to parallel spins, at +5.7 meV per magnetic atom with the full k-points, but isn't counted as the best other state. The list leaves out further states, from +28 up. The atoms that count as magnetic here are 1/5 of the Sc."]}}